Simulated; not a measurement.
{"fragment": "CH3CH2I", "formula": "C2H5I", "covered_by": "hfac*, 3 in the cell, or 1.9 a nm²", "abbreviations": {"hfac": "hexafluoroacetylacetonate, C5HO2F6"}, "face": "Ir(111)", "about": "Part of a network of reactions for the thermal atomic layer deposition of Ir on itself. The slab was cut from the crystal at rev-vdW-DF2's lattice (a = 3.859 Å), and is 11.1 Å thick, with its lowest 67% of atoms held. In rev-vdW-DF2's tests of this slab with Cl, CO and an adatom, a finer k-mesh than the energies' moved an energy of adsorption by up to 0.02 eV (1.0%), a wider cell (where the site was the same) by 0.05 eV (2.3%), and more held layers by 0.06 eV (2.9%), where the percentages are of those energies' mean size.", "method": "Plane-wave PAW DFT in our DFT code. rev-vdW-DF2 made the structures and vibrations, from starts that learned potentials proposed, and r²SCAN+rVV10, optB88-vdW and RPBE are single points on those structures. optB88-vdW is close kin to rev-vdW-DF2, so their agreement shows little. RPBE has no dispersion, so it binds large fragments too weakly, to the slab and to each other. A star marks what is adsorbed. Energies are electronic, with no zero-point energy unless they say so. PET-MAD ran with D3 dispersion. The slab is Ir150, with its lowest 100 atoms held, in a cell of 1.61 nm² by 30 Å, with a dipole correction. Its k-mesh is 2×2 shifted for structures and 3×3 shifted for energies, which are extrapolated from a Gaussian smearing of 0.2 eV. Each energy had a search for lower electronic states. rev-vdW-DF2's also tested for a magnet, and the other methods have spin only where it found one. In a bond or a structure the slab's atoms are marked (s) and the layer's (l), and z is from the slab's highest atom under the layer alone. Atoms count as bonded within 1.22 times the sum of their covalent radii plus 0.1 Å, and hollows of different stacking aren't told apart. Wavenumbers are with the slab held still, so by the reduced mass the stretch of a bond to one of its atoms is too low, by up to about half where that atom is much the lighter. The layer is held still too, so the stretch of a heavy atom's bond to one of its light atoms can be several times too low. The layer's copies are spectators, and whatever the equation names is added to them. Every structure has that same count, which stay whole on the slab but are arranged anew, and its energy is taken against the layer alone, as its own search arranged it, which needn't be the lowest way. What is added can squeeze the spectators into the rest of a small cell, which can cost more than on a wide face at this coverage. Only a metal atom that is added, bare or in a complex, may bond to spectators, and not if one of its ligands is their like. Any other bond to one counts as another species, and so as another step. Whether such a layer would form, or last at a process's temperature, isn't tested here.", "the_layer_alone_in_rev-vdW-DF2": {"copies_by_their_bonds": {"C to 1 Ir (×2); O to 1 Ir (×2)": 3}}, "known_errors": ["Against 9 binding energies of H, O and small molecules on Ru, Rh and Ir, derived from measurements, the mean absolute error was 0.33 eV (29% of the mean size) in rev-vdW-DF2, 0.49 (43%) in r²SCAN+rVV10, 0.33 (29%) in optB88-vdW and 0.29 (25%) in RPBE. In rev-vdW-DF2, all of them were too strong. RPBE's error is mostly that of NH₃ and two alkanes, which it binds too weakly or not at all. In rev-vdW-DF2, 7 differences between them of over 0.2 eV (0.61 on average) were 25% off, and 100% had the right sign. So rev-vdW-DF2 missed our pass mark (0.2 eV and 25%, with differences under 50% off and 85% right in sign). Trends between faces are barely tested. No measured case had a halogen, a precursor or a large ligand, or was on Mo or a compound.", "That check is of clean faces. Among spectators only two values were checked, water's binding among O on Ru and CO's barrier to burning among O on Rh (with 0.44 of a layer, against the measured 0.5), and the mean absolute error was 0.18 eV (20% of the mean size) in rev-vdW-DF2, 0.33 (37%) in r²SCAN+rVV10, 0.18 (21%) in optB88-vdW and 0.27 (30%) in RPBE. These are too few for a pass.", "A lower arrangement may exist. A fragment that is no step's reactant has seldom had such a start.", "Of 161 random states and tops on covered faces, a search twice as long from another seed found one lower by over 0.1 eV for 29 (18%), by 1.12 eV at most, and only a higher one for 25. It found one for 1 of the 2 that had none.", "In 14 random cases with no spin in the narrower cells, VASP's r²SCAN+rVV10 gave the saddles' heights over their two ends within 0.008 eV of this program's on average (1.0% of their mean size), and 0.04 eV at worst."], "search": "The learned potential PET-MAD relaxed 56 starts, and then 32 changes to the lowest. Another learned potential relaxed the lowest again. DFT relaxed 3 of the proposed structures.", "reaction": "CH3CH2I(g) → CH3CH2I*", "its_energy_eV": {"covered": {"rev-vdW-DF2": -1.24, "r²SCAN+rVV10": -1.59, "optB88-vdW": -1.36, "signs": "differ, but only by RPBE's"}, "clean": {"rev-vdW-DF2": -1.17, "r²SCAN+rVV10": -1.42, "optB88-vdW": -1.13, "RPBE": -0.15}}, "rise_from_the_clean_face_eV": {"rev-vdW-DF2": -0.07, "r²SCAN+rVV10": -0.18, "optB88-vdW": -0.23, "signs": "differ, but only by RPBE's"}, "in_rev-vdW-DF2": {"bonded": "I to 1 Ir", "bonded_on_the_clean_face": "I to 3 Ir", "bonds_to_the_slab_Å": {"I8–Ir(s)": [2.66]}, "own_bonds_Å": {"C1–H2": 1.1, "C1–H3": 1.1, "C1–H4": 1.1, "C1–C5": 1.5, "C5–H6": 1.1, "C5–H7": 1.1, "C5–I8": 2.22}, "bader_charge_e": 0.41, "bader_charges_e": {"C1": 0.03, "H2": 0.05, "H3": 0.03, "H4": 0.02, "C5": -0.13, "H6": 0.06, "H7": 0.06, "I8": 0.28}, "work_function_eV": {"the_layer_alone": 6.14, "with_it": 5.59}, "wavenumbers_cm-1": "35 48 55 95 115 135 243 269 427 706 923 938 1037 1159 1194 1354 1394 1414 1420 2911 2926 2977 3019 3035", "to_the_nearest_spectators_Å": ["I8–F(l) 3.34", "I8–F(l) 3.64", "I8–F(l) 4.22"], "structure_Å": "C1 0.00 0.00 3.53; H2 -0.32 -1.00 3.86; H3 0.56 -0.14 2.58; H4 0.68 0.42 4.28; C5 -1.23 0.85 3.34; H6 -1.91 0.49 2.55; H7 -1.79 1.06 4.26; I8 -0.71 2.89 2.64; Ir(s) -0.63 2.74 -0.01; F(l) 0.85 5.58 3.87; F(l) -4.29 3.51 2.90; F(l) -2.75 6.54 3.19"}, "notes": ["Some of the clean face's values are from a cell of another width."], "run_times": ["a search for a fragment's layers with the learned potential PET-MAD (234 atoms): 5,997 s on 16 vCPUs (AMD EPYC).", "anneals by molecular dynamics, and relaxations with a learned potential, and not DFT (192 atoms): 169 s on one shared H100.", "relaxations with a learned potential, and not DFT, 2 runs (192 to 200 atoms): 2 to 3 s each on one shared H100.", "rev-vdW-DF2 relaxation of a slab in our DFT code, 7 runs (192 to 200 atoms): 476 to 1,900 s each on 16 vCPUs (AMD EPYC).", "a run of our DFT code that needed more memory, 3 runs (192 to 200 atoms): 419 to 481 s each on 16 vCPUs (AMD EPYC).", "a run of our DFT code that needed more memory (192 atoms): 1,212 s on 32 vCPUs (AMD EPYC).", "rev-vdW-DF2 single point on a slab in our DFT code, with a search for lower electronic states (192 atoms): 1,584 s on 60 vCPUs (Intel Xeon).", "a search for a fragment's poses with the learned potential PET-MAD (158 atoms): 838 s on 16 vCPUs (AMD EPYC).", "a search for a fragment's poses among spectators with the learned potential PET-MAD (200 atoms): 1,347 s on 16 vCPUs (AMD EPYC).", "rev-vdW-DF2 single point on a slab in our DFT code, with a search for lower electronic states, 2 runs (192 to 200 atoms): 1,171 to 1,530 s each on 32 vCPUs (AMD EPYC, Intel Xeon).", "r²SCAN+rVV10 single point on a slab in our DFT code, with a search for lower electronic states, 2 runs (192 to 200 atoms): 1,039 to 1,562 s each on 16 vCPUs (AMD EPYC).", "optB88-vdW single point on a slab in our DFT code, with a search for lower electronic states, 2 runs (192 to 200 atoms): 357 to 436 s each on 16 vCPUs (AMD EPYC).", "RPBE single point on a slab in our DFT code, with a search for lower electronic states, 2 runs (192 to 200 atoms): 304 to 330 s each on 16 vCPUs (AMD EPYC).", "rev-vdW-DF2 single point on a slab in our DFT code, with a search for lower electronic states (192 atoms): 203 s on 16 vCPUs (AMD EPYC).", "rev-vdW-DF2 force constants of an adsorbate by finite differences in our DFT code, 2 runs (200 atoms): 2,390 to 2,489 s each on 16 vCPUs (AMD EPYC)."]}